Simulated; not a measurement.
{"material": "amorphous SiO₂/largely crystalline HfO₂ with an oxide layer of Hg", "family": "dipole layers between amorphous silica and largely crystalline hafnia", "design": {"dopant": "Hg", "codopant": null, "share": 50}, "added_cations_1e14_per_cm2": {"Hg": 7.26}, "method": "Learned potentials made this structure. NEP89 quenched the two films, and PET-MAD relaxed them, and then, with every mass set to 25 u, melted the middle of the stack at 5000 K, held it at 3200 K for 4.5 ps, cooled it to 1400 K in 9 ps and then to 100 K, and relaxed it. r²SCAN at 500 eV (PAW, Γ point, dipole correction) then relaxed it for up to 12 steps, towards 0.12 eV/Å. Atoms tagged 0 stayed where the potentials put them, and those tagged 2 moved as one body. The undoped stacks' and crystalline oxides' values were calculated beforehand in the DFT code, with the same PAW files. A threshold shift is the vacuum step of a blank, which is the same stack with a layer of HfO₂, less this stack's.", "check_against_measurements": "This method missed its check: for six elements, differences between mean shifts were 0.32 V off, where 0.25 was allowed and predicting no change gives 0.44. That supports a large change's direction, and not its size. The other quantities are unchecked. No measured shift was compared for Hg.", "limits": "There is no silicon channel, gate metal or fixed charge, and the layer was put at the interface by hand. The potentials have no explicit long-range electrostatics. PET-MAD's energies favour large dipoles more than r²SCAN's do, so it probably exaggerates differences between layers. The slab's free faces can set its gap. The melt's height is fixed by an assumed volume for each oxide, which the added thickness mostly repeats.", "note": "This is one small glass. Its step scatters from glass to glass by 0.6 to 1.2 V, depending on the layer, so only the mean of many is a prediction. A state's shares are as the DFT code divides it among the atoms, and another division would give other shares.", "zero_of_the_shifts": "The blank only adds HfO₂ to HfO₂, which should shift nothing, yet its vacuum step lies 0.26 ± 0.05 V from that of the stack with no layer, for an unknown cause. So the zero of these shifts is unsure by about that much, and those from the blank were mostly more negative than the measured ones.", "r2SCAN": {"vacuum_step_hafnia_less_silica_eV": -0.406, "slab_gap_eV": 0.912, "highest_filled_state_shares": {"Si": 0.0, "O": 0.92, "Hf": 0.05, "Hg": 0.02}, "lowest_empty_state_shares": {"Si": 0.01, "O": 0.43, "Hf": 0.03, "Hg": 0.54}, "threshold_shift_V": -0.967, "largest_force_left_eV_per_angstrom": 0.301, "dopants": {"Hg": {"effective_coordination_number": 2.71, "oxygen_bond_angstrom": 2.203, "share_of_its_oxygens_on_Si": 0.41, "share_of_its_oxygens_on_Hf": 0.65}}, "Si_O_Si_bridges": 46, "oxygens_on_one_Si": 4, "O_O_bonds": 1}, "structure_from_the_learned_potentials": {"cell_angstrom": [10.5, 10.5, 29.0], "elements": "Si Si Si O Si O Si O O O O Si Si Si Si O O Si O Si Si O O Si O Si O O Si O O Si O Si O Si Si O Si Si Si O O O O O O O O Si O O O O Si O O O O O O O O O O O O O O O O O O Hf Hf O O O O O O O O O Hf O O O O O O O O Hf O O O Hf O Hf O O Hf O Hf Hf Hf O O O Hf O O Hf Hf O O Hf O O Hf Hf O O O Hf Hf O O Hf Hf O Hf O O O O Hf Hf O O Hf O O O O O Hg O O Hg Hg O Hg O Hg O Hg Hg Hg", "tags": "1011110001110111010111011010011010000100011100000101010010010000010101112111121121112221222121112212112211222222221122221121211112112121121212211111111111111111", "positions_angstrom": [[2.884, 6.41, 11.467], [4.583, 10.281, 6.142], [5.744, 5.97, 11.066], [0.685, 0.626, 11.108], [9.489, 8.958, 13.336], [8.364, 3.891, 10.085], [7.96, 3.932, 8.527], [3.571, 0.845, 5.384], [2.392, 4.998, 7.646], [2.239, 2.283, 12.195], [5.887, 6.843, 9.71], [8.619, 6.388, 11.943], [2.43, 1.911, 5.9], [2.252, 0.837, 11.408], [4.657, 3.148, 10.404], [3.006, 0.821, 9.954], [4.439, 0.126, 7.744], [1.923, 3.651, 11.369], [9.932, 1.533, 7.4], [9.41, 3.626, 11.304], [9.917, 10.273, 10.692], [4.444, 6.371, 11.942], [4.771, 2.489, 8.922], [2.166, 8.9, 13.219], [5.627, 4.425, 10.62], [3.667, 1.329, 8.546], [3.013, 6.492, 9.84], [2.744, 3.464, 5.472], [8.448, 7.494, 6.698], [0.59, 9.126, 13.592], [4.933, 0.508, 14.269], [3.612, 7.319, 6.429], [2.044, 5.126, 12.043], [7.721, 10.218, 5.96], [0.664, 5.128, 5.78], [2.115, 6.365, 8.477], [6.062, 6.389, 8.167], [8.943, 2.385, 12.215], [2.249, 4.91, 6.021], [8.604, 1.15, 8.254], [9.87, 1.815, 5.796], [3.121, 3.689, 10.296], [0.016, 8.958, 9.948], [8.925, 6.948, 10.456], [9.361, 3.34, 5.459], [0.924, 1.578, 5.331], [7.606, 2.42, 8.069], [9.434, 7.773, 7.976], [8.337, 8.736, 5.658], [10.017, 7.519, 9.42], [4.711, 6.505, 7.307], [4.99, 2.097, 11.583], [7.852, 10.403, 7.573], [9.07, 9.782, 11.986], [9.651, 4.77, 6.202], [9.295, 4.494, 7.775], [0.654, 6.412, 9.17], [6.132, 10.405, 5.615], [3.072, 6.178, 5.372], [7.014, 6.19, 12.042], [4.128, 8.732, 5.842], [7.008, 7.414, 7.392], [8.808, 6.131, 5.868], [6.715, 4.896, 8.157], [2.352, 7.602, 7.438], [2.754, 10.172, 12.394], [8.712, 0.802, 5.217], [2.17, 7.661, 12.164], [2.51, 1.845, 7.528], [8.956, 0.7, 9.76], [9.152, 7.379, 13.095], [0.431, 3.494, 10.754], [8.685, 1.706, 23.71], [5.505, 8.784, 18.33], [9.424, 10.42, 19.201], [6.816, 4.865, 16.739], [9.696, 1.748, 20.086], [8.654, 3.457, 21.756], [3.544, 9.568, 17.797], [9.652, 3.786, 17.693], [1.0, 8.692, 23.783], [4.81, 1.953, 20.119], [9.563, 7.093, 17.787], [4.65, 5.27, 20.188], [4.809, 5.194, 22.24], [8.688, 8.698, 23.719], [8.652, 10.445, 21.764], [2.141, 0.536, 15.325], [5.929, 3.448, 21.943], [3.439, 1.699, 23.722], [8.658, 6.956, 21.754], [2.211, 5.117, 19.339], [0.684, 6.951, 21.954], [3.314, 3.39, 19.68], [2.258, 1.789, 19.453], [9.944, 5.289, 20.112], [3.44, 8.689, 23.71], [7.398, 6.947, 23.336], [4.13, 1.414, 16.929], [10.065, 5.202, 22.241], [8.551, 10.248, 17.471], [6.912, 7.37, 18.643], [7.393, 3.452, 23.336], [3.406, 6.928, 21.762], [8.654, 6.867, 19.6], [2.455, 10.223, 19.404], [10.065, 8.697, 22.253], [3.399, 10.451, 21.765], [3.4, 3.439, 21.756], [3.438, 5.185, 23.716], [10.065, 1.7, 22.248], [0.998, 1.7, 23.778], [0.995, 5.2, 23.774], [7.396, 10.449, 23.344], [7.485, 0.033, 15.821], [4.561, 8.56, 20.122], [0.677, 3.45, 21.957], [2.15, 10.446, 23.353], [6.249, 8.695, 23.768], [0.678, 10.447, 21.97], [5.842, 5.398, 18.45], [8.054, 3.25, 16.528], [6.244, 5.198, 23.765], [3.057, 8.585, 14.544], [8.685, 5.206, 23.707], [3.199, 6.91, 19.709], [5.667, 1.778, 18.287], [8.897, 1.67, 15.427], [7.466, 5.111, 19.633], [2.148, 6.942, 23.347], [3.842, 10.164, 15.809], [5.799, 9.389, 16.319], [4.808, 1.699, 22.246], [9.518, 8.65, 20.119], [6.246, 1.705, 23.769], [6.279, 10.494, 18.862], [4.41, 6.85, 18.018], [4.816, 8.693, 22.243], [8.911, 3.576, 19.609], [5.924, 10.449, 21.959], [0.714, 10.36, 18.533], [2.149, 3.446, 23.345], [5.93, 6.944, 21.945], [4.657, 3.713, 18.139], [1.887, 8.338, 19.798], [2.281, 4.211, 14.664], [6.625, 1.811, 16.361], [0.267, 1.029, 15.405], [9.394, 4.999, 12.184], [8.673, 9.425, 14.612], [0.824, 5.59, 17.723], [0.289, 4.237, 14.698], [7.436, 2.737, 18.53], [2.514, 6.659, 15.922], [6.274, 0.393, 13.994], [8.757, 6.293, 16.095], [8.789, 4.519, 14.93], [6.941, 2.025, 12.144], [3.246, 2.859, 15.811], [4.919, 5.538, 14.774]]}, "structure_after_r2SCAN": {"cell_angstrom": [10.5, 10.5, 29.0], "elements": "Si Si Si O Si O Si O O O O Si Si Si Si O O Si O Si Si O O Si O Si O O Si O O Si O Si O Si Si O Si Si Si O O O O O O O O Si O O O O Si O O O O O O O O O O O O O O O O O O Hf Hf O O O O O O O O O Hf O O O O O O O O Hf O O O Hf O Hf O O Hf O Hf Hf Hf O O O Hf O O Hf Hf O O Hf O O Hf Hf O O O Hf Hf O O Hf Hf O Hf O O O O Hf Hf O O Hf O O O O O Hg O O Hg Hg O Hg O Hg O Hg Hg Hg", "tags": "1011110001110111010111011010011010000100011100000101010010010000010101112111121121112221222121112212112211222222221122221121211112112121121212211111111111111111", "positions_angstrom": [[2.876, 6.446, 11.485], [4.583, 10.281, 6.142], [5.725, 6.022, 11.042], [0.671, 0.668, 11.101], [9.446, 9.033, 13.36], [8.348, 3.937, 10.086], [7.96, 3.932, 8.527], [3.571, 0.845, 5.384], [2.392, 4.998, 7.646], [2.23, 2.326, 12.166], [5.89, 6.892, 9.695], [8.601, 6.428, 11.932], [2.43, 1.911, 5.9], [2.24, 0.871, 11.396], [4.627, 3.194, 10.376], [3.001, 0.825, 9.949], [4.439, 0.126, 7.744], [1.914, 3.678, 11.32], [9.932, 1.533, 7.4], [9.406, 3.676, 11.297], [9.901, 10.31, 10.708], [4.445, 6.46, 11.932], [4.771, 2.489, 8.922], [2.125, 8.957, 13.237], [5.57, 4.493, 10.581], [3.667, 1.329, 8.546], [2.994, 6.52, 9.857], [2.744, 3.464, 5.472], [8.448, 7.494, 6.698], [0.546, 9.158, 13.613], [4.954, 0.76, 14.114], [3.612, 7.319, 6.429], [2.091, 5.122, 12.051], [7.721, 10.218, 5.96], [0.664, 5.128, 5.78], [2.115, 6.365, 8.477], [6.062, 6.389, 8.167], [8.94, 2.444, 12.204], [2.249, 4.91, 6.021], [8.604, 1.15, 8.254], [9.87, 1.815, 5.796], [3.084, 3.713, 10.222], [-0.008, 8.981, 9.978], [8.901, 6.992, 10.452], [9.361, 3.34, 5.459], [0.924, 1.578, 5.331], [7.606, 2.42, 8.069], [9.434, 7.773, 7.976], [8.337, 8.736, 5.658], [10.012, 7.544, 9.424], [4.711, 6.505, 7.307], [4.953, 2.19, 11.58], [7.852, 10.403, 7.573], [9.052, 9.868, 12.022], [9.651, 4.77, 6.202], [9.295, 4.494, 7.775], [0.653, 6.437, 9.178], [6.132, 10.405, 5.615], [3.072, 6.178, 5.372], [6.998, 6.201, 12.032], [4.128, 8.732, 5.842], [7.008, 7.414, 7.392], [8.808, 6.131, 5.868], [6.715, 4.896, 8.157], [2.352, 7.602, 7.438], [2.723, 10.184, 12.365], [8.712, 0.802, 5.217], [2.152, 7.655, 12.257], [2.51, 1.845, 7.528], [8.942, 0.716, 9.763], [9.083, 7.451, 13.094], [0.42, 3.55, 10.722], [8.52, 2.17, 23.529], [5.46, 9.323, 18.169], [9.312, 10.856, 19.04], [6.798, 5.427, 16.6], [9.52, 2.198, 19.901], [8.489, 3.921, 21.575], [3.502, 10.065, 17.653], [9.542, 4.123, 17.557], [0.835, 9.156, 23.603], [4.646, 2.427, 19.899], [9.375, 7.34, 17.549], [4.469, 5.743, 19.982], [4.644, 5.658, 22.059], [8.523, 9.163, 23.539], [8.487, 10.91, 21.583], [2.125, 0.94, 14.983], [5.764, 3.912, 21.763], [3.274, 2.163, 23.541], [8.492, 7.421, 21.573], [2.213, 5.645, 18.802], [0.519, 7.415, 21.774], [3.203, 3.844, 19.488], [2.102, 2.291, 19.249], [9.804, 5.742, 19.929], [3.275, 9.154, 23.529], [7.233, 7.412, 23.155], [4.0, 1.861, 16.724], [9.899, 5.667, 22.06], [8.398, 10.567, 17.362], [6.773, 7.812, 18.484], [7.228, 3.916, 23.155], [3.24, 7.392, 21.581], [8.494, 7.326, 19.454], [2.336, 10.729, 19.208], [9.9, 9.162, 22.072], [3.234, 10.915, 21.584], [3.235, 3.903, 21.575], [3.273, 5.65, 23.535], [9.9, 2.164, 22.067], [0.833, 2.165, 23.597], [0.83, 5.664, 23.593], [7.231, 10.914, 23.163], [7.43, 0.429, 15.649], [4.466, 8.969, 19.92], [0.512, 3.914, 21.777], [1.984, 10.91, 23.172], [6.084, 9.16, 23.587], [0.513, 10.912, 21.789], [5.78, 5.82, 18.335], [8.032, 3.688, 16.353], [6.078, 5.663, 23.584], [3.011, 8.78, 14.597], [8.52, 5.671, 23.526], [3.115, 7.444, 19.542], [5.556, 2.241, 18.073], [8.889, 2.026, 15.351], [7.32, 5.591, 19.566], [1.983, 7.406, 23.166], [3.808, 10.609, 15.579], [5.747, 9.786, 16.187], [4.643, 2.164, 22.065], [9.414, 9.077, 19.919], [6.081, 2.169, 23.588], [6.188, 11.003, 18.76], [4.314, 7.309, 17.731], [4.651, 9.158, 22.062], [8.758, 4.012, 19.44], [5.759, 10.913, 21.778], [0.602, 10.828, 18.334], [1.984, 3.91, 23.164], [5.765, 7.408, 21.764], [4.561, 4.175, 17.929], [1.775, 8.821, 19.606], [2.198, 5.1, 15.04], [6.571, 2.222, 16.182], [0.272, 1.458, 15.216], [9.422, 5.068, 12.157], [8.61, 9.45, 14.667], [0.58, 6.321, 17.874], [0.192, 4.994, 14.817], [7.216, 3.327, 18.346], [3.335, 6.853, 15.875], [6.343, 0.526, 13.819], [8.174, 7.089, 15.706], [8.691, 4.981, 14.826], [6.921, 2.084, 12.113], [3.146, 3.41, 15.77], [5.276, 5.207, 14.437]]}, "run_times": ["melt and quench of 2 cells with the learned potential PET-MAD, 64 runs (160 atoms): 2,447 to 7,797 s each on 4 vCPUs (AMD EPYC, Intel Xeon).", "r²SCAN relaxation, 121 runs (160 atoms): 114 to 1,939 s each on 16 vCPUs (AMD EPYC, Intel Xeon).", "HSE06 single point, 3 runs (160 atoms): 553 to 1,151 s each on 16 vCPUs (AMD EPYC, Intel Xeon)."]}